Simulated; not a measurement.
{"formula": "BaScSe2F", "space_group": "P4/mmm", "property": "band gap under pressure", "method": {"name": "r²SCAN, from cells of slightly less and more volume with the shape and atoms relaxed, at 0 K", "program": "dft", "known_error": "In our tests of r²SCAN on nine mostly stiff crystals without moments, the gap's dE/d ln V was on average 1.0 eV from the measured one and its dE/dP 7 meV per GPa, though a soft crystal's error per GPa can be many times that."}, "notes": ["The remaining notes are on the crystal's structure and ground state.", "The gap in r²SCAN is typically 20 to 30% too narrow, by our tests."], "caution": "Some of these results are doubtful; see the notes after them.", "structure": {"cell": {"a": 5.359, "c": 4.164}, "sites": [["Ba", "1a", 0, 0, 0], ["Sc", "1d", 0.5, 0.5, 0.5], ["Se", "2e", 0, 0.5, 0.5], ["F", "1c", 0.5, 0.5, 0]], "relaxed_in": "r²SCAN", "starting_structure": "a calculated one from the Alexandria database"}, "values": {"gap_slope_with_pressure_meV_per_GPa": -10.0, "gap_slope_with_log_volume_eV": 0.66, "least_direct_gap_slope_with_log_volume_eV": -0.03, "hydrostatic_bulk_modulus_GPa": 66.2}, "ground_state": {"method": "r²SCAN", "program": "dft", "energy_above_hull_meV_per_atom": 4, "band_gap_eV": 1.3, "magnetic_order": "none"}, "notes_on_the_results": {"notes": ["With 2% less and more volume (steps of 0.02 in ln V), and the shape and atoms relaxed, the pressure changes by +1.38 and −1.27 GPa, which is a bulk modulus of 66.2 GPa. Each 1% of volume changes a by 0.34% and c by 0.31%.", "The r²SCAN gap changes by −15 meV when squeezed and by +12 meV when stretched, so dE/d ln V is 0.66 eV and dE/dP is −10.0 meV per GPa.", "The least direct gap changes by −1 meV when squeezed and by −2 meV when stretched, so its dE/d ln V is −0.03 eV and its dE/dP is 0.4 meV per GPa. The two sides differ, so that slope is rough.", "A slope of under 1 eV in the volume is within the method's error, so even its sign is unsure."]}, "run_times": {"this_property": ["r²SCAN relaxation in a fixed cell, 5 runs (5 atoms, 300 k-points, 1 step): 10 to 13 s each on 4 vCPUs (AMD EPYC), summing to 58 s.", "r²SCAN single point with band energies, 3 runs (5 atoms, 72 k-points): from 8 s to 9 s (both of those: bands at 36 k-points) on 4 vCPUs (AMD EPYC), summing to 26 s.", "Together these used 5.6 vCPU-minutes."]}}